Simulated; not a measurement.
{"formula": "SrZnSbH", "space_group": "P4/nmm", "property": "orbital make-up of the electronic states", "method": {"name": "r²SCAN, with Löwdin's projections of the states", "program": "our DFT code", "known_error": "In our tests on 61 crystals, our DFT code and VASP agreed within 0.05 eV on a centre and 1 point on a share nine times in ten, but another choice of orbitals often changes a share by 10 to 60% of itself, and typically moves a centre by 0.1 eV, or by 0.3 for an early metal's d and 0.7 for a metal's p."}, "notes": ["Our DFT code projects the states on free atoms' orbitals, made orthogonal by Löwdin's method, and our own script averages over energy, so counts and shares are approximate.", "A shell's centre is the mean energy of the middle 80% of its filled states, over all its element's atoms, and its marks are the means around their 10% and 90% points. Its count includes its share of the bonds, so a formally empty shell has one too.", "In our tests against measurement (in arXiv:1505.05245 and arXiv:2007.11150), r²SCAN put the d states of Zn and Cd 1.6 to 3.2 eV too high.", "Energies are from the Fermi level, and states are counted down to −12 eV, or −17 for Zn 3d, Sb 5s and Sb 5p. A shell may have gaps between its marks, so its centre is a mean and needn't be a level. Weight in a distant band can pull a mark far out, and the centre too.", "Densities of states are of both spins, and are converged to about 5%, except beside narrow peaks and in dips. Those at the Fermi level are averaged over about 0.1 eV, so beside a steep edge they take in its tail.", "The rest of the states lies in shells that aren't named, such as most elements' outer s, or in no orbital, as between the atoms. Most metals' empty p shells aren't projected on, so their neighbours' counts and shares take in part of that weight.", "The empty d shell of Sr is projected on for the shares, and not for the counts.", "The d shell of Sr is wide enough to take in part of the neighbours' states, so its weight at the Fermi level can be too high.", "These states are calculated without spin–orbit coupling, which would split Sb 5p."], "caution": "The crystal's structure or ground state is in some doubt; see the notes after the results.", "values": {"filled_shells": {"Zn 3d": {"electrons_per_atom": 10.0, "centre_eV": -7.63, "lower_mark_eV": -7.8, "upper_mark_eV": -7.4}, "Sb 5s": {"electrons_per_atom": 1.8, "centre_eV": -9.32, "lower_mark_eV": -10.6, "upper_mark_eV": -5.0}, "Sb 5p": {"electrons_per_atom": 4.7, "centre_eV": -2.51, "lower_mark_eV": -5.2, "upper_mark_eV": -0.8}, "H 1s": {"electrons_per_atom": 1.6, "centre_eV": -3.24, "lower_mark_eV": -4.2, "upper_mark_eV": -2.3}}, "states_at_the_fermi_level_per_eV_per_atom": 0.016, "mean_states_per_eV_per_atom_in_ranges_from_the_fermi_level": {"−1.5 to 0 eV": 0.27, "−0.3 to 0 eV": 0.13, "0 to 0.3 eV": 0.007, "0 to 1.5 eV": 0.037}, "shares_at_the_fermi_level_percent": {"Sb 5p": 83, "Sr 4d": 8, "Zn 3d": 3, "H 1s": 2, "the rest": 5}, "states_at_the_fermi_level_per_eV_per_atom_of_its_element": {"Sr 4d": 0.005, "Zn 3d": 0.002, "Sb 5s": 0.0, "Sb 5p": 0.053, "H 1s": 0.001}}, "structure": {"origin_choice": 2, "cell": {"a": 4.331, "c": 9.157}, "sites": [["Sr", "2c", 0.25, 0.25, 0.3615], ["Zn", "2a", 0.75, 0.25, 0], ["Sb", "2c", 0.25, 0.25, 0.8173], ["H", "2b", 0.75, 0.25, 0.5]], "relaxed_in": "r²SCAN", "starting_structure": "a calculated one, made by putting other elements into a structure from the Materials Project or the Crystallography Open Database and relaxing it with the learned potential PET-OMat"}, "ground_state": {"method": "r²SCAN", "program": "our DFT code", "energy_above_hull_meV_per_atom": 94, "magnetic_order": "none"}, "notes_on_the_results": {"notes": ["Within 1.5 eV of the Fermi level the density of states, per eV and atom and averaged over about 0.1 eV, is highest (0.52) at −1.40 eV. Within 1.5 eV of the Fermi level it is lowest (0.005) at +0.10 eV.", "The remaining notes are on the crystal's structure and ground state.", "The crystal lies 94 meV per atom above another structure of this formula, one from Alexandria in space group P3m1.", "The ground state's bands, in r²SCAN, touch or overlap only slightly, and that functional can close a real gap."]}, "run_times": {"this_property": ["Our DFT code, r²SCAN single point with density of states, 2 runs (8 atoms, 256 k-points, 1,575-point k-mesh for the density of states): 59 to 61 s each on 4 vCPUs (Intel Xeon).", "Of these, the runs added for the analysis of the shells (methods run: r²SCAN) used 4.1 vCPU-minutes.", "Of these, the runs added for the analysis of the Fermi level (methods run: r²SCAN) used 3.9 vCPU-minutes.", "A calculation may also rest on runs that weren't added for it."]}}